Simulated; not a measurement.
{"formula": "Hf3ZrPt2", "space_group": "P4mm", "property": "electric field gradients and quadrupole couplings", "method": {"name": "r²SCAN", "program": "dft", "known_error": "These runs use's own PAW data, which differ from the ground state's."}, "notes": ["The gradients are for atoms at rest. Vzz is the tensor's principal value of largest size. A coupling is the size of eQVzz/h, for the isotope's tabulated quadrupole moment Q (Stone, IAEA, INDC(NDS)-0833, 2021). A site's number counts its element's sites in the structure's order.", "Spin–orbit coupling is left out, which can move the gradients at and beside Hf and Pt. In our tests it moved some heavy elements' by next to nothing, and Bi's in Bi₂Se₃ by over half."], "caution": "Some of these results are doubtful; see the notes after them.", "structure": {"cell": {"a": 3.323, "c": 10.551}, "sites": [["Hf", "1a", 0, 0, 0], ["Hf", "1a", 0, 0, 0.3111], ["Hf", "1b", 0.5, 0.5, 0.4959], ["Zr", "1b", 0.5, 0.5, 0.8115], ["Pt", "1a", 0, 0, 0.649], ["Pt", "1b", 0.5, 0.5, 0.1538]], "relaxed_in": "r²SCAN", "starting_structure": "a calculated one from the Open Quantum Materials Database"}, "values": {"sites": {"Hf1": {"Vzz_1e21_V_per_m2": 11.0, "asymmetry": 0.0, "isotope": "177Hf", "quadrupole_coupling_size_MHz": 894, "highest_NQR_line_MHz": 191}, "Hf2": {"Vzz_1e21_V_per_m2": 11.4, "asymmetry": 0.0, "isotope": "177Hf", "quadrupole_coupling_size_MHz": 927, "highest_NQR_line_MHz": 199}, "Hf3": {"Vzz_1e21_V_per_m2": 11.5, "asymmetry": 0.0, "isotope": "177Hf", "quadrupole_coupling_size_MHz": 935, "highest_NQR_line_MHz": 200}, "Zr": {"Vzz_1e21_V_per_m2": 3.76, "asymmetry": 0.0, "isotope": "91Zr", "quadrupole_coupling_size_MHz": 16.0, "highest_NQR_line_MHz": 4.8}, "Pt1": {"Vzz_1e21_V_per_m2": -19.2, "asymmetry": 0.0, "Vzz_axis": "along c"}, "Pt2": {"Vzz_1e21_V_per_m2": -20.8, "asymmetry": 0.0, "Vzz_axis": "along c"}}}, "ground_state": {"method": "r²SCAN", "program": "dft", "energy_above_hull_meV_per_atom": 47, "magnetic_order": "none"}, "notes_on_the_results": {"notes": ["By Löwdin's projections in the DFT code, Pt1's d orbitals hold 8.94 electrons, and dxy + dx²−y² − (dxz + dyz)/2 − dz² is +0.05, with z along the axis of Vzz; Pt2's d orbitals hold 8.91 electrons, and dxy + dx²−y² − (dxz + dyz)/2 − dz² is +0.06, with z along the axis of Vzz. These counts move charge from anions to cations, so they compare only between sites with like neighbours, and to about 0.03 electron. A positive imbalance makes Vzz more positive, but uneven p orbitals, which aren't counted, often outweigh it.", "The gradient at Pt1 and Pt2 is what is left of large parts that cancel.", "At Hf1, Hf2, Hf3 and Zr, a coarser mesh of k-points may change the gradient by up to a quarter, or by 0.04 × 10²¹ V/m² where it is small.", "We haven't compared a gradient at Pt1 and Pt2 with measurement, so the known error doesn't cover it.", "The remaining notes are on the crystal's structure and ground state.", "Another structure of this formula, one from Alexandria in space group Pmc2_1, lies 35 meV per atom below the crystal."]}, "run_times": {"this_property": ["r²SCAN single point with electric field gradients (6 atoms, 3,380 k-points): 3.0 min on 4 vCPUs (Intel Xeon).", "r²SCAN single point with electric field gradients on a coarser k-mesh as a check (6 atoms, 1,568 k-points): 2.5 min on 4 vCPUs (Intel Xeon).", "r²SCAN single point (6 atoms, 726 k-points): 46 s on 4 vCPUs (Intel Xeon).", "Together these used 25 vCPU-minutes."]}}